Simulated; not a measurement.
{"formula": "YFe", "space_group": "P6_3/mmc", "property": "altermagnetism and spin splitting", "method": {"name": "r²SCAN+rVV10", "program": "dft", "known_error": "Its classing of a given order agreed with a second analysis for all 137 antiferromagnets in our tests, so it is as sure as the calculated order and structure."}, "notes": ["The remaining notes are on the crystal's structure and ground state.", "r²SCAN puts the magnetic metals Cr, Fe and Co too low in energy beside many of their compounds, so one that has been made can seem unstable, most of all where that element is among its competing phases.", "r²SCAN+rVV10 can give a metal moments that are too large, or that the real one lacks, and can choose the wrong order."], "caution": "The crystal's structure or ground state is in some doubt; see the notes after the results.", "structure": {"cell": {"a": 3.85, "c": 14.294}, "sites": [["Y", "4f", "1/3", "2/3", 0.6142], ["Fe", "2b", 0, 0, 0.25], ["Fe", "2c", "1/3", "2/3", 0.25]], "relaxed_in": "r²SCAN+rVV10", "starting_structure": "a calculated one from the Alexandria database"}, "values": {"is_altermagnet": false, "largest_spin_moment_within_a_sphere_μB": 1.8}, "ground_state": {"method": "r²SCAN+rVV10", "program": "dft", "energy_above_hull_meV_per_atom": 161, "magnetic_order": "antiferromagnetic"}, "notes_on_the_results": {"notes": ["In the calculated order, spins are parallel out to 6.67 Å, and opposed in all of the Fe1–Fe1 pairs at 7.15 Å and in all of the Fe1–Fe2 pairs at 7.48 Å. An element's sites are numbered as they come in the structure. The real crystal's pattern can be another.", "It isn't an altermagnet, since an inversion takes one spin's atoms to the other's, which makes the two spins' bands the same at every k-point. None of the orders that were searched is one.", "The remaining notes are on the crystal's structure and ground state.", "Another structure of this formula, one built by analogy in space group Pnma, lies 26 meV per atom below the crystal."]}}